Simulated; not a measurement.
{"material": "amorphous SiO₂/largely crystalline HfO₂ with an oxide layer of 75% Ba and 25% B", "family": "dipole layers between amorphous silica and largely crystalline hafnia", "design": {"dopant": "B", "codopant": "Ba", "share": 75}, "added_cations_1e14_per_cm2": {"B": 1.81, "Ba": 5.44}, "method": "Learned potentials made this structure. NEP89 quenched the two films, and PET-MAD relaxed them, and then, with every mass set to 25 u, melted the middle of the stack at 5000 K, held it at 3200 K for 4.5 ps, cooled it to 1400 K in 9 ps and then to 100 K, and relaxed it. r²SCAN at 500 eV (PAW, Γ point, dipole correction) then relaxed it for up to 12 steps, towards 0.12 eV/Å. Atoms tagged 0 stayed where the potentials put them, and those tagged 2 moved as one body. The undoped stacks' and crystalline oxides' values were calculated beforehand in the DFT code, with the same PAW files. A threshold shift is the vacuum step of a blank, which is the same stack with a layer of HfO₂, less this stack's.", "check_against_measurements": "This method missed its check: for six elements, differences between mean shifts were 0.32 V off, where 0.25 was allowed and predicting no change gives 0.44. That supports a large change's direction, and not its size. The other quantities are unchecked. No measured shift was compared for B. No measured shift was compared for Ba.", "limits": "There is no silicon channel, gate metal or fixed charge, and the layer was put at the interface by hand. The potentials have no explicit long-range electrostatics. PET-MAD's energies favour large dipoles more than r²SCAN's do, so it probably exaggerates differences between layers. The slab's free faces can set its gap. The melt's height is fixed by an assumed volume for each oxide, which the added thickness mostly repeats.", "note": "This is one small glass. Its step scatters from glass to glass by 0.6 to 1.2 V, depending on the layer, so only the mean of many is a prediction. A state's shares are as the DFT code divides it among the atoms, and another division would give other shares.", "zero_of_the_shifts": "The blank only adds HfO₂ to HfO₂, which should shift nothing, yet its vacuum step lies 0.26 ± 0.05 V from that of the stack with no layer, for an unknown cause. So the zero of these shifts is unsure by about that much, and those from the blank were mostly more negative than the measured ones.", "threshold_shift_of_all_cells_V": {"mean": -1.201, "standard_error": 0.093, "cells": 127, "mean_from_the_stack_with_no_layer": -0.94}, "r2SCAN": {"vacuum_step_hafnia_less_silica_eV": -1.651, "slab_gap_eV": 3.497, "highest_filled_state_shares": {"O": 0.93, "Si": 0.05, "Hf": 0.0, "Ba": 0.02, "B": 0.0}, "lowest_empty_state_shares": {"O": 0.37, "Si": 0.0, "Hf": 0.59, "Ba": 0.04, "B": 0.0}, "threshold_shift_V": -0.029, "largest_force_left_eV_per_angstrom": 0.102, "dopants": {"B": {"effective_coordination_number": 2.95, "oxygen_bond_angstrom": 1.373, "share_of_its_oxygens_on_Si": 0.17, "share_of_its_oxygens_on_Hf": 0.67}, "Ba": {"effective_coordination_number": 5.4, "oxygen_bond_angstrom": 2.705, "share_of_its_oxygens_on_Si": 0.66, "share_of_its_oxygens_on_Hf": 0.44}}, "Si_O_Si_bridges": 41, "oxygens_on_one_Si": 14, "O_O_bonds": 0}, "structure_from_the_learned_potentials": {"cell_angstrom": [10.5, 10.5, 30.0], "elements": "O O Si O O Si O Si Si O O O Si O O O O O O O O O O Si O O O O O Si Si O Si Si O O O O Si O O O O Si Si O Si Si Si O O Si Si O Si O O O Si O O O Si O Si O O Si O O O Si O O Hf O O O Hf O Hf O O O O O O Hf O O Hf O O O O O Hf O Hf O Hf O Hf O Hf Hf O Hf Hf Hf O Hf O O Hf O O Hf O Hf O Hf O O O O O O O O Hf Hf O Hf O O O O Hf O Hf O O O Ba O O O Ba B O O O Ba Ba O O B Ba O Ba", "tags": "10111001000001111011110001100110010111100010001010000010110100100001101012122121121112211211112112221122221222212121212211221221111211122221121211111111111111111", "positions_angstrom": [[6.578, 7.076, 11.527], [4.267, 9.809, 9.068], [2.706, 1.311, 12.108], [10.071, 2.16, 14.947], [1.391, 1.304, 13.132], [1.011, 0.326, 7.021], [6.202, 9.382, 7.148], [7.941, 0.148, 12.427], [4.406, 6.244, 7.489], [1.91, 1.123, 5.919], [3.037, 5.492, 7.88], [6.726, 3.792, 5.46], [10.164, 8.204, 6.908], [0.944, 6.535, 10.491], [9.421, 0.442, 13.003], [3.927, 0.816, 12.99], [8.314, 3.801, 11.771], [7.624, 4.59, 7.878], [2.609, 7.583, 12.545], [6.939, 10.336, 13.679], [9.944, 3.752, 17.057], [2.465, 0.266, 10.837], [8.337, 10.475, 8.138], [10.288, 6.881, 9.449], [7.386, 8.302, 9.187], [1.761, 3.898, 9.557], [7.969, 9.33, 11.498], [5.408, 3.419, 7.742], [9.9, 5.67, 8.443], [2.386, 6.979, 11.117], [6.749, 9.376, 15.008], [10.489, 1.35, 7.726], [3.357, 1.663, 6.446], [2.146, 4.13, 11.115], [8.288, 2.269, 6.806], [0.978, 4.272, 12.126], [3.077, 2.817, 11.552], [4.93, 0.627, 17.404], [7.668, 7.905, 10.729], [9.252, 4.658, 5.956], [2.946, 2.609, 7.727], [0.332, 9.541, 6.295], [2.685, 8.218, 10.034], [2.288, 4.052, 8.055], [7.985, 3.82, 6.488], [8.599, 2.178, 9.442], [7.79, 2.743, 10.746], [4.647, 9.438, 7.527], [2.716, 9.782, 9.571], [0.233, 6.815, 6.273], [1.908, 10.267, 8.245], [6.268, 4.406, 8.731], [8.918, 1.454, 8.044], [4.84, 5.424, 6.124], [9.59, 3.67, 15.443], [10.433, 8.205, 8.522], [3.183, 5.488, 11.068], [6.429, 3.582, 10.117], [7.622, 9.087, 7.801], [9.087, 7.099, 10.55], [4.16, 0.255, 6.674], [5.475, 5.844, 8.698], [0.08, 0.905, 14.032], [4.175, 7.852, 7.28], [10.364, 5.351, 6.911], [8.543, 8.26, 6.748], [1.026, 4.237, 7.054], [6.48, 0.24, 17.648], [6.336, 9.478, 18.736], [4.233, 2.712, 5.53], [7.308, 1.382, 11.566], [5.255, 3.833, 6.145], [7.296, 1.424, 18.378], [6.796, 0.811, 24.48], [6.943, 2.441, 20.307], [6.799, 4.31, 24.49], [1.545, 0.809, 24.48], [8.998, 9.623, 19.249], [2.841, 9.551, 24.111], [7.318, 7.929, 14.821], [7.237, 5.825, 20.509], [9.566, 2.559, 22.721], [0.41, 0.825, 20.734], [1.697, 6.932, 16.025], [0.476, 4.217, 20.91], [9.238, 7.811, 24.532], [6.844, 6.057, 22.528], [4.559, 4.649, 19.135], [2.259, 1.613, 18.704], [6.841, 9.56, 22.523], [1.649, 5.821, 20.367], [2.949, 0.939, 21.013], [3.452, 6.492, 19.563], [5.832, 7.907, 20.886], [6.845, 2.567, 22.526], [4.819, 4.774, 17.125], [1.026, 5.244, 16.749], [1.593, 6.055, 22.528], [2.843, 2.554, 24.114], [6.797, 7.812, 24.481], [7.428, 9.72, 20.49], [8.028, 4.104, 19.97], [8.092, 9.557, 24.107], [4.313, 9.553, 22.721], [0.179, 0.808, 23.007], [8.094, 2.557, 24.111], [2.996, 9.359, 16.19], [8.093, 6.058, 24.113], [2.842, 6.052, 24.116], [0.178, 7.808, 23.007], [3.986, 7.805, 24.538], [1.658, 2.474, 20.472], [3.991, 4.303, 24.54], [8.18, 1.002, 20.846], [5.427, 7.805, 23.01], [0.801, 7.861, 20.729], [4.316, 6.055, 22.727], [9.948, 7.922, 18.962], [1.545, 7.804, 24.483], [0.182, 4.308, 23.011], [0.186, 4.807, 14.978], [1.716, 9.79, 20.378], [9.238, 0.805, 24.532], [9.564, 9.559, 22.715], [4.785, 7.982, 17.059], [3.986, 0.8, 24.534], [1.596, 2.564, 22.527], [5.106, 2.708, 19.186], [2.796, 4.115, 19.973], [8.473, 7.326, 20.205], [4.84, 7.917, 19.11], [5.432, 4.307, 23.014], [0.626, 6.036, 18.683], [4.13, 0.94, 19.328], [8.147, 4.137, 14.977], [4.318, 2.557, 22.727], [1.591, 9.556, 22.524], [9.241, 4.306, 24.534], [5.427, 0.805, 23.008], [1.014, 9.288, 18.408], [1.059, 8.721, 16.392], [1.548, 4.307, 24.489], [5.652, 0.683, 20.788], [9.566, 6.058, 22.724], [7.14, 6.019, 16.419], [7.263, 10.255, 16.309], [2.635, 4.113, 16.606], [4.351, 4.012, 14.905], [5.484, 4.537, 12.589], [3.958, 4.345, 16.141], [9.795, 7.795, 17.0], [0.472, 10.272, 15.155], [5.618, 4.442, 20.926], [9.642, 5.664, 12.785], [9.844, 1.203, 17.972], [3.532, 9.412, 19.51], [5.076, 9.351, 15.114], [4.262, 8.861, 16.168], [3.354, 1.457, 15.429], [6.065, 6.15, 18.907], [4.717, 8.961, 12.372]]}, "structure_after_r2SCAN": {"cell_angstrom": [10.5, 10.5, 30.0], "elements": "O O Si O O Si O Si Si O O O Si O O O O O O O O O O Si O O O O O Si Si O Si Si O O O O Si O O O O Si Si O Si Si Si O O Si Si O Si O O O Si O O O Si O Si O O Si O O O Si O O Hf O O O Hf O Hf O O O O O O Hf O O Hf O O O O O Hf O Hf O Hf O Hf O Hf Hf O Hf Hf Hf O Hf O O Hf O O Hf O Hf O Hf O O O O O O O O Hf Hf O Hf O O O O Hf O Hf O O O Ba O O O Ba B O O O Ba Ba O O B Ba O Ba", "tags": "10111001000001111011110001100110010111100010001010000010110100100001101012122121121112211211112112221122221222212121212211221221111211122221121211111111111111111", "positions_angstrom": [[6.642, 7.316, 11.59], [4.267, 9.809, 9.068], [2.911, 1.398, 12.039], [10.488, 2.134, 15.015], [1.642, 1.383, 13.087], [1.011, 0.326, 7.021], [6.202, 9.382, 7.148], [8.205, 0.222, 12.344], [4.406, 6.244, 7.489], [1.91, 1.123, 5.919], [3.037, 5.492, 7.88], [6.726, 3.792, 5.46], [10.164, 8.204, 6.908], [0.953, 6.539, 10.487], [9.662, 0.543, 12.981], [4.161, 0.917, 12.892], [8.354, 3.99, 11.669], [7.624, 4.59, 7.878], [2.605, 7.616, 12.53], [7.203, 10.3, 13.542], [10.534, 3.858, 17.007], [2.57, 0.314, 10.827], [8.337, 10.475, 8.138], [10.288, 6.881, 9.449], [7.386, 8.302, 9.187], [1.773, 3.913, 9.556], [8.288, 9.455, 11.344], [5.408, 3.419, 7.742], [9.9, 5.67, 8.443], [2.391, 7.013, 11.098], [7.158, 9.305, 14.836], [10.489, 1.35, 7.726], [3.357, 1.663, 6.446], [2.235, 4.16, 11.086], [8.288, 2.269, 6.806], [1.079, 4.23, 12.115], [3.244, 2.892, 11.46], [5.457, 0.68, 17.201], [7.774, 8.021, 10.727], [9.252, 4.658, 5.956], [2.946, 2.609, 7.727], [0.332, 9.541, 6.295], [2.658, 8.252, 10.022], [2.288, 4.052, 8.055], [7.985, 3.82, 6.488], [8.599, 2.178, 9.442], [7.854, 2.835, 10.735], [4.647, 9.438, 7.527], [2.726, 9.808, 9.566], [0.233, 6.815, 6.273], [1.908, 10.267, 8.245], [6.268, 4.406, 8.731], [8.918, 1.454, 8.044], [4.84, 5.424, 6.124], [10.16, 3.715, 15.407], [10.433, 8.205, 8.522], [3.22, 5.55, 11.019], [6.44, 3.591, 10.115], [7.622, 9.087, 7.801], [9.096, 7.076, 10.552], [4.16, 0.255, 6.674], [5.475, 5.844, 8.698], [0.373, 0.92, 13.986], [4.175, 7.852, 7.28], [10.364, 5.351, 6.911], [8.543, 8.26, 6.748], [1.026, 4.237, 7.054], [7.009, 0.279, 17.438], [6.851, 9.56, 18.577], [4.233, 2.712, 5.53], [7.504, 1.489, 11.617], [5.255, 3.833, 6.145], [7.838, 1.468, 18.138], [7.445, 0.874, 24.32], [7.54, 2.509, 20.128], [7.448, 4.374, 24.329], [2.194, 0.872, 24.32], [9.51, 9.617, 19.008], [3.49, 9.615, 23.951], [7.815, 7.892, 14.644], [7.824, 5.886, 20.345], [10.215, 2.622, 22.56], [1.024, 0.879, 20.584], [2.29, 7.009, 15.822], [1.103, 4.268, 20.758], [9.887, 7.874, 24.372], [7.493, 6.121, 22.368], [5.155, 4.693, 18.956], [2.868, 1.651, 18.535], [7.49, 9.624, 22.362], [2.28, 5.868, 20.23], [3.569, 1.018, 20.846], [4.066, 6.53, 19.439], [6.462, 7.974, 20.731], [7.494, 2.631, 22.366], [5.502, 4.803, 16.947], [1.59, 5.367, 16.614], [2.242, 6.118, 22.368], [3.492, 2.618, 23.954], [7.446, 7.875, 24.321], [7.996, 9.782, 20.307], [8.62, 4.171, 19.786], [8.742, 9.621, 23.946], [4.962, 9.617, 22.56], [0.828, 0.872, 22.846], [8.742, 2.62, 23.95], [3.446, 9.46, 16.05], [8.742, 6.121, 23.953], [3.491, 6.116, 23.955], [0.827, 7.871, 22.847], [4.635, 7.868, 24.378], [2.278, 2.534, 20.308], [4.64, 4.366, 24.38], [8.799, 1.069, 20.584], [6.076, 7.868, 22.85], [1.404, 7.926, 20.59], [4.964, 6.119, 22.567], [10.545, 7.941, 18.837], [2.194, 7.868, 24.323], [0.831, 4.372, 22.85], [0.788, 4.777, 14.861], [2.312, 9.843, 20.216], [9.887, 0.869, 24.371], [10.214, 9.622, 22.554], [5.187, 8.026, 16.964], [4.635, 0.863, 24.373], [2.244, 2.628, 22.367], [5.704, 2.758, 19.023], [3.423, 4.162, 19.846], [9.106, 7.349, 20.099], [5.411, 7.967, 18.97], [6.081, 4.371, 22.854], [1.26, 6.1, 18.565], [4.735, 0.983, 19.162], [8.732, 4.224, 14.938], [4.967, 2.621, 22.566], [2.24, 9.619, 22.364], [9.89, 4.369, 24.374], [6.076, 0.869, 22.848], [1.55, 9.321, 18.25], [1.55, 8.746, 16.225], [2.198, 4.371, 24.328], [6.274, 0.749, 20.634], [10.215, 6.121, 22.564], [7.822, 6.09, 16.367], [7.726, 10.179, 16.116], [3.244, 4.286, 16.636], [4.766, 4.101, 14.768], [5.652, 4.866, 12.442], [4.53, 4.45, 16.038], [10.373, 7.658, 16.876], [0.803, 10.218, 15.014], [6.224, 4.499, 20.756], [9.841, 5.711, 12.821], [10.393, 1.272, 17.909], [4.112, 9.458, 19.386], [5.495, 9.25, 14.962], [4.686, 8.888, 16.048], [3.785, 1.6, 15.342], [6.647, 6.224, 18.756], [4.739, 9.029, 12.346]]}, "run_times": ["melt and quench of 2 cells with the learned potential PET-MAD, 64 runs (161 atoms): 2,412 to 5,776 s each on 4 vCPUs (AMD EPYC, Intel Xeon).", "r²SCAN relaxation, 127 runs (161 atoms): 145 to 1,361 s each on 16 vCPUs (AMD EPYC, Intel Xeon).", "HSE06 single point, 4 runs (161 atoms): 415 to 1,049 s each on 16 vCPUs (AMD EPYC, Intel Xeon)."]}